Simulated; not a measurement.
{"formula": "YScO3", "space_group": "P6_3/mmc", "property": "Bader charges", "method": {"name": "r²SCAN, with Bader's analysis of the density", "program": "our DFT code", "known_error": "In our tests on over 100 crystals, our DFT code's and VASP's mean charges of an element differed by 0.01 e in the median, and by about 0.3 e at most, in perchlorates, where our DFT code's match a calculation with all the electrons."}, "notes": ["A Bader charge is not an oxidation state: in a salt it's usually smaller, and in an alloy it also counts how the atoms share the space.", "Our own script averages the atoms' charges, and gives any maximum of the density on a bond between two like atoms of a non-metal or metalloid to those atoms.", "The remaining notes are on the crystal's structure and ground state.", "The gap in r²SCAN is typically 20 to 30% too narrow, by our tests."], "caution": "The crystal's structure or ground state is in some doubt; see the notes after the results.", "values": {"mean_charges_e": {"Y": 2.25, "Sc": 2.07, "O": -1.44}, "mean_basin_volumes_Å3": {"Y": 12.4, "Sc": 9.2, "O": 15.3}}, "structure": {"cell": {"a": 3.566, "c": 12.27}, "sites": [["Y", "2a", 0, 0, 0], ["Sc", "2c", "1/3", "2/3", 0.25], ["O", "2b", 0, 0, 0.25], ["O", "4f", "1/3", "2/3", 0.0825]], "relaxed_in": "r²SCAN", "starting_structure": "a calculated one from the Materials Project"}, "ground_state": {"method": "r²SCAN", "program": "our DFT code", "energy_above_hull_meV_per_atom": 37, "magnetic_order": "none"}, "notes_on_the_results": {"notes": ["The remaining notes are on the crystal's structure and ground state.", "Another structure of this formula, one from the Materials Project in space group Pnma, lies 21 meV per atom below the crystal."]}, "run_times": {"this_property": ["Our DFT code, r²SCAN single point with Bader charges (10 atoms, 363 k-points): 3 s on 4 vCPUs (AMD EPYC)."]}}